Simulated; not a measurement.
{"formula": "Zn4CrSe5", "space_group": "Cm", "property": "plasma frequency and Fermi velocity", "method": {"name": "r²SCAN", "program": "The DFT code and BoltzTraP2 26.3.1", "known_error": "In our tests on 28 metals, its plasma frequencies missed the measured ones by 13% in the median and were mostly too high, most of all in the magnets Fe and FeSn, at 1.7 and 2.6 times the measured."}, "notes": ["BoltzTraP2 interpolated the bands from 713 irreducible k-points. The sums over the Fermi surface are at 300 K, without spin–orbit coupling. The plasma frequency is Drude's, unscreened. All electrons are taken to have one mean free path λ, which isn't calculated. Correlations that make electrons heavier are left out.", "These are the figures of the magnetic order that is given, and can change much with that order.", "The remaining notes are on the crystal's structure and ground state.", "Without a U, r²SCAN can turn an insulating sulfide or selenide with moments into a metal, as r²SCAN did GaV₄S₈ in our tests, though most such metals had no gap in HSE06 either.", "r²SCAN can give a metal moments that are too large, or that the real one lacks, and can choose the wrong order.", "r²SCAN puts the magnetic metals Cr, Fe and Co too low in energy beside many of their compounds, so this crystal's energy above the hull may be too high."], "caution": "Some of these results are doubtful; see the notes after them.", "values": {"plasma_frequency_eV": 1.13, "rms_fermi_velocity_1e5_m_per_s": 2.03, "resistivity_times_mean_free_path_1e-16_ohm_m2": 85.7, "lowest_plasma_frequency_eV": 0.62, "highest_plasma_frequency_eV": 1.66, "resistivity_times_mean_free_path_along_best_axis_1e-16_ohm_m2": 43.6, "resistivity_times_mean_free_path_along_worst_axis_1e-16_ohm_m2": 210, "spin_polarisation_of_current_percent": 100}, "structure": {"cell": {"a": 13.38, "b": 3.983, "c": 9.829, "beta": 118.34}, "sites": [["Zn", "2a", 0, 0, 0], ["Zn", "2a", 0.2023, 0, 0.795], ["Zn", "2a", 0.4067, 0, 0.6039], ["Zn", "2a", 0.6112, 0, 0.4024], ["Cr", "2a", 0.8033, 0, 0.1929], ["Se", "2a", 0.0104, 0, 0.2553], ["Se", "2a", 0.1969, 0, 0.0423], ["Se", "2a", 0.4018, 0, 0.8508], ["Se", "2a", 0.604, 0, 0.6482], ["Se", "2a", 0.8094, 0, 0.4543]], "relaxed_in": "r²SCAN", "starting_structure": "a guess, made by putting other elements into another crystal's structure, and relaxing or resizing it with learned potentials"}, "ground_state": {"method": "r²SCAN", "program": "dft", "energy_above_hull_meV_per_atom": 74, "magnetic_order": "ferromagnetic", "kind_of_order_is_decided_in_this_method": false}, "notes_on_the_results": {"notes": ["The plasma frequency is 1.66 eV along b, 0.83 at 3° from a and 0.62 at 3° from the normal to the ab plane, with a root mean square of 1.13.", "The resistivity times λ is 43.6 × 10⁻¹⁶ Ω m² along b, 137 at 7° from a and 210 at 7° from the normal to the ab plane, with a harmonic mean of 85.7.", "The mean plasma frequency is 1.13 eV for the majority spin and 0.00 eV for the minority spin, which add in squares. In these sums the two spins have 0.27 and 0.00 states per eV and atom. With one relaxation time, the current's spin polarisation is 100%, in favour of the majority spin.", "In this method it has few carriers, whose number rests on a slight overlap of the bands, so these figures are only rough.", "The remaining notes are on the crystal's structure and ground state.", "The magnetic order is undecided, since the lowest states are too close to rank with confidence."]}, "run_times": {"this_property": ["r²SCAN single point with band energies, 5 runs (10 atoms, 640 k-points, spin-polarised): from 84 s (bands at 111 k-points) to 2.0 min (bands at 713 k-points) on 16 vCPUs (AMD EPYC), summing to 8.3 min.", "BoltzTraP2, band interpolation and Boltzmann transport, 3 runs (10 atoms, 3 bands): from 2 s (111 irreducible k-points) to 6 s (713 irreducible k-points) on 4 vCPUs (AMD EPYC), summing to 10 s.", "Together these used 2.2 vCPU-hours."]}}